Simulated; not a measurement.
{"material": "Pt(111) on TiO₂(101) (rutile structure)", "family": "metal films on oxides and halides", "design": {"metal": "Pt(111)", "substrate": "TiO2(101)"}, "interface": "Pt(111) on TiO₂(101) (rutile structure)", "metal_structure": "fcc", "model": "A clean film on a clean face, at 0 K. It is strained to a common cell with at least six of its atoms to a layer, and never to a smaller one or a multiple of that, even where the two lattices match, so it usually meets the face at many different sites. The work of adhesion is the work to part them, or twice the metal's surface energy if that is less. The contact angle follows from it by the Young–Dupré equation.", "method": "r²SCAN+rVV10 with PAW at 450 eV, in the DFT code. The learned potential PET-MAD searched for the face's reconstruction and the film's placing, and DFT relaxed the lowest that it found, with the ceramic's lower half held and the film's outer layers rigid. There is no dipole correction. Each material's crystal and surface energy, and an insulator's band edges, were calculated once beforehand, and aren't among this design's timed runs.", "check_against_measurements": {"summary": "The work of adhesion was compared with published wetting, mostly read at second hand (Harding 1970, Ogino 1973, Li 1992, Gladkikh 2015, and others). Nearly all is of liquid drops, whose works were divided by 0.78, the median ratio of the liquids' measured tensions to the calculated surface energies. On 46 pairs, changes were 0.73 J/m² off, against 0.84 for predicting none, but changes of substrate alone were no better than predicting none, and Fe, Co and Ni on silica came out about 1 J/m² too low. So the least change is supported only for a change of metal. A single contact angle, fitted to all pairs, does better, at 0.60. Pairs that reacted in the laboratory were left out, though some are allowed here, such as Ti on MgO. The angle was not scored, and the height and the barrier are unchecked. Three pairs that were found later, on Y₂O₃ and BaTiO₃, were missed by 0.4 to 0.6 J/m², and leave those figures nearly as they are. Only 16 of the listed crystals were compared, so the rest are unchecked, as are films of Sb, Bi and compounds.", "properties": {"work of adhesion": {"bar": "missed, with an error in a change of 0.73 J/m² where at most 0.45 was allowed, and 73% of signs right where 80% were needed", "least_change_taken_as_resolved": "0.8 J/m²"}}, "failed": {"a work of adhesion's change between two substrates": "an error in a change of 0.68 J/m², against a bar of 0.45 and 0.60 for predicting no change"}}, "warnings": ["A barrier below about 1 eV may be no barrier at all, since r²SCAN's Fermi level stops near its own conduction edge, which lies up to 0.8 eV below HSE06's.", "There is no Hubbard U, and no spin unless the metal is a magnet, so electrons that pass to the oxide's cations are poorly described."], "work_of_adhesion_J_per_m2": 1.06, "work_to_part_J_per_m2": 1.06, "work_to_part_before_sides_relax_J_per_m2": 1.7, "work_to_part_by_PET_MAD_J_per_m2": 0.63, "given_back_as_sides_relax_J_per_m2": {"film": 0.1, "ceramic": 0.54}, "contact_angle_degrees": 120, "metal_surface_energy_J_per_m2": 2.1, "ceramic_surface_energy_mean_of_both_faces_J_per_m2": 1.44, "first_layer_above_highest_ceramic_atom_angstrom": 1.97, "first_layer_to_nearest_ceramic_atom": {"Pt–O": {"least_angstrom": 2.07, "mean_angstrom": 2.5, "film_atoms": 15, "film_atoms_near_the_least": 8, "near_means_within_angstrom": 0.35}, "Pt–Ti": {"least_angstrom": 2.58, "mean_angstrom": 3.05, "film_atoms": 15, "film_atoms_near_the_least": 3, "near_means_within_angstrom": 0.35}}, "in_the_top_angstrom_of_a_cell_of_the_bare_face": "2 O and 2 Ti", "area_angstrom2": 99.9, "film_principal_strains": [0.0298, -0.0304], "angle_as_laid_between_film_shortest_in_plane_bond_and_face_shortest_repeat_degrees": 7.5, "k_mesh": [4, 2, 1], "electron_barrier_with_HSE06_edges_eV": 0.88, "ceramic_HSE06_gap_on_its_mesh_eV": 3.39, "barrier_range_over_the_middle_atoms_eV": 0.7, "barrier_definition": "The bulk's HSE06 conduction edge, lined up on the electrostatic potential at the slab's middle atoms, less the slab's r²SCAN+rVV10 Fermi level. The range is the span of those atoms' line-ups. That span is between single sites of a thin, relaxed slab, and isn't the mean's error. In 173 test designs the innermost atoms alone moved the mean by at most about 0.25 eV.", "bulk_HSE06_and_r2SCAN_edges_seconds_on_16_CPUs": 7, "structure_relaxed_by_PET_MAD": {"cell_angstrom": [[-5.452, 4.583, 0.0], [-10.903, -9.167, 0.0], [0.0, 0.0, 28.729]], "elements": ["O", "O", "O", "O", "O", "O", "O", "O", "Ti", "Ti", "Ti", "Ti", "Ti", "Ti", "Ti", "Ti", "O", "O", "O", "O", "O", "O", "O", "O", "O", "O", "O", "O", "O", "O", "O", "O", "Ti", "Ti", "Ti", "Ti", "Ti", "Ti", "Ti", "Ti", "O", "O", "O", "O", "O", "O", "O", "O", "O", "O", "O", "O", "O", "O", "O", "O", "Ti", "Ti", "Ti", "Ti", "Ti", "Ti", "Ti", "Ti", "O", "O", "O", "O", "O", "O", "O", "O", "O", "O", "O", "O", "O", "O", "O", "O", "Ti", "Ti", "Ti", "Ti", "Ti", "Ti", "Ti", "Ti", "O", "O", "O", "O", "O", "O", "O", "O", "Pt", "Pt", "Pt", "Pt", "Pt", "Pt", "Pt", "Pt", "Pt", "Pt", "Pt", "Pt", "Pt", "Pt", "Pt", "Pt", "Pt", "Pt", "Pt", "Pt", "Pt", "Pt", "Pt", "Pt", "Pt", "Pt", "Pt", "Pt", "Pt", "Pt", "Pt", "Pt", "Pt", "Pt", "Pt", "Pt", "Pt", "Pt", "Pt", "Pt", "Pt", "Pt", "Pt", "Pt", "Pt", "Pt", "Pt", "Pt", "Pt", "Pt", "Pt", "Pt", "Pt", "Pt", "Pt", "Pt", "Pt", "Pt", "Pt", "Pt"], "positions_angstrom": [[-9.826, -1.323, 5.5], [-9.826, -5.907, 5.5], [-4.374, 3.26, 5.5], [-4.374, -1.323, 5.5], [-7.1, -0.968, 5.5], [-7.1, -5.552, 5.5], [-12.551, -5.552, 5.5], [-1.648, -0.968, 5.5], [-8.551, -4.825, 6.308], [-14.002, -4.825, 6.308], [-3.099, -0.242, 6.308], [-8.551, -0.242, 6.308], [-5.825, -2.05, 6.308], [-11.277, -2.05, 6.308], [-11.277, -6.633, 6.308], [-5.825, 2.534, 6.308], [-7.477, -3.198, 6.947], [-12.928, -3.198, 6.947], [-2.025, 1.386, 6.947], [-7.477, 1.386, 6.947], [-10.203, -3.677, 6.947], [-10.203, -8.261, 6.947], [-4.751, 0.906, 6.947], [-4.751, -3.677, 6.947], [-5.959, -1.374, 7.987], [-11.411, -1.374, 7.987], [-11.411, -5.957, 7.987], [-5.959, 3.21, 7.987], [-8.685, -0.918, 7.987], [-8.685, -5.501, 7.987], [-14.137, -5.501, 7.987], [-3.234, -0.918, 7.987], [-10.287, -4.426, 8.648], [-15.739, -4.426, 8.648], [-4.836, 0.157, 8.648], [-10.287, 0.157, 8.648], [-7.561, -2.449, 8.649], [-13.013, -2.449, 8.649], [-13.013, -7.032, 8.649], [-7.561, 2.135, 8.649], [-9.074, -3.189, 9.462], [-14.526, -3.189, 9.462], [-3.622, 1.395, 9.462], [-9.074, 1.395, 9.462], [-6.348, -3.686, 9.462], [-11.8, -3.686, 9.462], [-11.8, -8.27, 9.462], [-6.348, 0.897, 9.462], [-7.538, -1.418, 10.454], [-7.55, -6.005, 10.484], [-13.004, -5.993, 10.477], [-2.071, -1.412, 10.444], [-10.264, -0.894, 10.444], [-10.277, -5.451, 10.48], [-4.809, 3.714, 10.489], [-4.813, -0.87, 10.444], [-6.332, -4.722, 11.2], [-11.805, -4.692, 11.25], [-0.86, -0.079, 11.258], [-6.311, -0.078, 11.223], [-9.038, -2.196, 11.204], [-9.092, -6.764, 11.276], [-3.61, 2.377, 11.248], [-3.579, -2.162, 11.187], [-10.677, -3.177, 11.966], [-10.733, -7.716, 11.959], [-5.242, 1.424, 11.954], [-5.238, -3.176, 11.901], [-7.945, -3.719, 11.94], [-13.449, -3.693, 12.004], [-2.531, 0.848, 11.931], [-7.964, 0.88, 11.919], [-9.105, -1.417, 12.931], [-9.141, -6.002, 13.005], [-14.566, -6.052, 13.02], [-3.657, -1.449, 12.912], [-6.399, -0.847, 12.931], [-11.805, -0.861, 12.974], [-11.882, -5.43, 12.969], [-6.399, 3.71, 12.989], [-8.001, -4.493, 13.603], [-13.58, -4.504, 13.666], [-2.667, 0.083, 13.629], [-8.099, 0.096, 13.567], [-10.75, -2.386, 13.618], [-10.874, -6.954, 13.686], [-5.376, 2.195, 13.664], [-5.336, -2.366, 13.52], [-6.813, -3.102, 14.348], [-12.219, -3.209, 14.376], [-12.489, -7.662, 14.329], [-6.858, 1.33, 14.376], [-9.446, -3.652, 14.359], [-15.176, -3.752, 14.342], [-4.256, 0.687, 14.331], [-9.545, 0.973, 14.344], [-15.68, -6.617, 16.389], [-18.526, -2.964, 16.369], [-15.966, -3.918, 16.383], [-17.941, -8.474, 16.353], [-20.832, -4.823, 16.253], [-18.244, -5.692, 16.346], [-20.248, -10.35, 16.378], [-23.182, -6.69, 16.248], [-20.555, -7.595, 16.333], [-22.456, -12.184, 16.388], [-25.372, -8.506, 16.386], [-22.772, -9.466, 16.452], [-24.422, -14.055, 16.456], [-27.371, -10.344, 16.352], [-24.883, -11.189, 16.485], [-16.61, -5.403, 18.674], [-14.062, -6.398, 18.699], [-16.952, -2.686, 18.706], [-18.812, -7.232, 18.687], [-16.26, -8.159, 18.694], [-19.162, -4.508, 18.663], [-20.995, -9.042, 18.71], [-18.406, -9.964, 18.534], [-21.322, -6.288, 18.513], [-23.17, -10.903, 18.731], [-20.651, -11.798, 18.698], [-23.556, -8.109, 18.706], [-25.326, -12.763, 18.759], [-22.801, -13.683, 18.733], [-25.708, -9.946, 18.716], [-17.554, -4.161, 20.962], [-15.01, -5.077, 20.962], [-12.466, -5.994, 20.962], [-19.735, -5.994, 20.962], [-17.191, -6.911, 20.962], [-14.647, -7.827, 20.962], [-21.916, -7.827, 20.962], [-19.372, -8.744, 20.962], [-16.828, -9.661, 20.962], [-24.096, -9.661, 20.962], [-21.552, -10.577, 20.962], [-19.008, -11.494, 20.962], [-26.277, -11.494, 20.962], [-23.733, -12.411, 20.962], [-21.189, -13.327, 20.962], [-15.616, -6.605, 23.229], [-18.524, -2.938, 23.229], [-15.98, -3.855, 23.229], [-17.797, -8.438, 23.229], [-20.704, -4.772, 23.229], [-18.16, -5.688, 23.229], [-19.977, -10.272, 23.229], [-22.885, -6.605, 23.229], [-20.341, -7.522, 23.229], [-22.158, -12.105, 23.229], [-25.066, -8.438, 23.229], [-22.521, -9.355, 23.229], [-24.339, -13.938, 23.229], [-27.246, -10.272, 23.229], [-24.702, -11.188, 23.229]]}, "structure_relaxed_by_DFT": {"cell_angstrom": [[-5.452, 4.583, 0.0], [-10.903, -9.167, 0.0], [0.0, 0.0, 28.729]], "elements": ["O", "O", "O", "O", "O", "O", "O", "O", "Ti", "Ti", "Ti", "Ti", "Ti", "Ti", "Ti", "Ti", "O", "O", "O", "O", "O", "O", "O", "O", "O", "O", "O", "O", "O", "O", "O", "O", "Ti", "Ti", "Ti", "Ti", "Ti", "Ti", "Ti", "Ti", "O", "O", "O", "O", "O", "O", "O", "O", "O", "O", "O", "O", "O", "O", "O", "O", "Ti", "Ti", "Ti", "Ti", "Ti", "Ti", "Ti", "Ti", "O", "O", "O", "O", "O", "O", "O", "O", "O", "O", "O", "O", "O", "O", "O", "O", "Ti", "Ti", "Ti", "Ti", "Ti", "Ti", "Ti", "Ti", "O", "O", "O", "O", "O", "O", "O", "O", "Pt", "Pt", "Pt", "Pt", "Pt", "Pt", "Pt", "Pt", "Pt", "Pt", "Pt", "Pt", "Pt", "Pt", "Pt", "Pt", "Pt", "Pt", "Pt", "Pt", "Pt", "Pt", "Pt", "Pt", "Pt", "Pt", "Pt", "Pt", "Pt", "Pt", "Pt", "Pt", "Pt", "Pt", "Pt", "Pt", "Pt", "Pt", "Pt", "Pt", "Pt", "Pt", "Pt", "Pt", "Pt", "Pt", "Pt", "Pt", "Pt", "Pt", "Pt", "Pt", "Pt", "Pt", "Pt", "Pt", "Pt", "Pt", "Pt", "Pt"], "positions_angstrom": [[-9.826, -1.323, 5.5], [-9.826, -5.907, 5.5], [-4.374, 3.26, 5.5], [-4.374, -1.323, 5.5], [-7.1, -0.968, 5.5], [-7.1, -5.552, 5.5], [-12.551, -5.552, 5.5], [-1.648, -0.968, 5.5], [-8.551, -4.825, 6.308], [-14.002, -4.825, 6.308], [-3.099, -0.242, 6.308], [-8.551, -0.242, 6.308], [-5.825, -2.05, 6.308], [-11.277, -2.05, 6.308], [-11.277, -6.633, 6.308], [-5.825, 2.534, 6.308], [-7.477, -3.198, 6.947], [-12.928, -3.198, 6.947], [-2.025, 1.386, 6.947], [-7.477, 1.386, 6.947], [-10.203, -3.677, 6.947], [-10.203, -8.261, 6.947], [-4.751, 0.906, 6.947], [-4.751, -3.677, 6.947], [-5.959, -1.374, 7.987], [-11.411, -1.374, 7.987], [-11.411, -5.957, 7.987], [-5.959, 3.21, 7.987], [-8.685, -0.918, 7.987], [-8.685, -5.501, 7.987], [-14.137, -5.501, 7.987], [-3.234, -0.918, 7.987], [-10.287, -4.426, 8.648], [-15.739, -4.426, 8.648], [-4.836, 0.157, 8.648], [-10.287, 0.157, 8.648], [-7.561, -2.449, 8.649], [-13.013, -2.449, 8.649], [-13.013, -7.032, 8.649], [-7.561, 2.135, 8.649], [-9.074, -3.189, 9.462], [-14.526, -3.189, 9.462], [-3.622, 1.395, 9.462], [-9.074, 1.395, 9.462], [-6.348, -3.686, 9.462], [-11.8, -3.686, 9.462], [-11.8, -8.27, 9.462], [-6.348, 0.897, 9.462], [-7.534, -1.418, 10.416], [-7.557, -6.004, 10.45], [-13.007, -6.006, 10.448], [-2.066, -1.412, 10.406], [-10.265, -0.889, 10.41], [-10.278, -5.452, 10.445], [-4.804, 3.712, 10.468], [-4.808, -0.866, 10.41], [-6.376, -4.745, 11.166], [-11.838, -4.712, 11.211], [-0.853, -0.024, 11.278], [-6.286, -0.024, 11.236], [-9.03, -2.181, 11.174], [-9.143, -6.812, 11.292], [-3.664, 2.363, 11.251], [-3.578, -2.145, 11.152], [-10.686, -3.173, 11.916], [-10.739, -7.702, 11.935], [-5.226, 1.409, 11.944], [-5.238, -3.18, 11.867], [-7.946, -3.709, 11.928], [-13.455, -3.693, 11.958], [-2.528, 0.824, 11.914], [-7.957, 0.881, 11.881], [-9.126, -1.397, 12.902], [-9.132, -5.985, 12.998], [-14.558, -6.058, 13.006], [-3.66, -1.467, 12.887], [-6.426, -0.867, 12.907], [-11.807, -0.851, 12.95], [-11.888, -5.437, 12.941], [-6.39, 3.675, 12.969], [-7.994, -4.503, 13.591], [-13.576, -4.51, 13.668], [-2.644, 0.038, 13.625], [-8.111, 0.104, 13.523], [-10.75, -2.396, 13.552], [-10.874, -6.866, 13.794], [-5.336, 2.235, 13.772], [-5.339, -2.381, 13.467], [-6.811, -3.097, 14.341], [-12.237, -3.182, 14.294], [-12.504, -7.675, 14.276], [-6.863, 1.299, 14.323], [-9.448, -3.63, 14.298], [-15.203, -3.739, 14.255], [-4.27, 0.618, 14.27], [-9.554, 0.981, 14.322], [-15.673, -6.605, 16.264], [-18.543, -2.988, 16.324], [-15.973, -3.947, 16.329], [-17.914, -8.498, 16.291], [-20.803, -4.814, 16.217], [-18.229, -5.7, 16.283], [-20.22, -10.375, 16.357], [-23.153, -6.715, 16.228], [-20.516, -7.612, 16.307], [-22.459, -12.227, 16.328], [-25.352, -8.521, 16.324], [-22.738, -9.491, 16.413], [-24.407, -14.085, 16.331], [-27.353, -10.379, 16.22], [-24.869, -11.214, 16.424], [-16.614, -5.384, 18.602], [-14.076, -6.369, 18.612], [-16.958, -2.654, 18.632], [-18.812, -7.216, 18.608], [-16.262, -8.129, 18.603], [-19.168, -4.488, 18.598], [-20.998, -9.026, 18.642], [-18.413, -9.949, 18.494], [-21.33, -6.265, 18.477], [-23.173, -10.908, 18.665], [-20.651, -11.807, 18.631], [-23.554, -8.106, 18.63], [-25.327, -12.756, 18.66], [-22.802, -13.674, 18.631], [-25.717, -9.949, 18.637], [-17.557, -4.12, 20.869], [-15.013, -5.037, 20.869], [-12.469, -5.954, 20.869], [-19.738, -5.954, 20.869], [-17.193, -6.87, 20.869], [-14.649, -7.787, 20.869], [-21.918, -7.787, 20.869], [-19.374, -8.704, 20.869], [-16.83, -9.62, 20.869], [-24.099, -9.62, 20.869], [-21.555, -10.537, 20.869], [-19.011, -11.454, 20.869], [-26.279, -11.454, 20.869], [-23.735, -12.37, 20.869], [-21.191, -13.287, 20.869], [-15.618, -6.565, 23.136], [-18.526, -2.898, 23.136], [-15.982, -3.815, 23.136], [-17.799, -8.398, 23.136], [-20.707, -4.731, 23.136], [-18.162, -5.648, 23.136], [-19.98, -10.231, 23.136], [-22.887, -6.565, 23.136], [-20.343, -7.481, 23.136], [-22.16, -12.065, 23.136], [-25.068, -8.398, 23.136], [-22.524, -9.315, 23.136], [-24.341, -13.898, 23.136], [-27.249, -10.231, 23.136], [-24.704, -11.148, 23.136]]}, "run_times": ["search of a film's placings with PET-MAD (156 atoms): 97 s on 16 vCPUs (Intel Xeon).", "r²SCAN+rVV10 relaxation of a slab, 5 runs (60 to 156 atoms): 57 to 708 s each on 16 vCPUs (AMD EPYC, Intel Xeon).", "r²SCAN+rVV10 levels of a slab (156 atoms): 189 s on 16 vCPUs (AMD EPYC)."]}